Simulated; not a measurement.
{"formula": "Zr4FeRh", "space_group": "I422", "property": "relaxed structure and formation energy", "method": {"name": "r²SCAN", "program": "dft", "known_error": "On magnetic metals in our tests, it missed measured formation enthalpies by 0.08 eV per atom and volumes by 2% on average. Its competing phases and elements may have used any of our builds. Put on one zero, their energies agreed within 0.13 meV per atom in nine of ten, but about one magnetic run in fifty ended in another state."}, "notes": ["A learned potential took the relaxation's first steps, and DFT finished it. No distortion of lower symmetry was looked for, except any that an order of spins or orbitals brings, so the crystal may be unstable against one.", "The hull is built from a list of measured and predicted phases of these elements, in the same method. Most of those were relaxed by a learned potential and then loosely by DFT, which in a few left the potential's cell as it was.", "In our tests the cohesive energies of 22 transition metals missed by 0.4 eV per atom on average, and a compound carries its elements' errors in proportion.", "The states at the Fermi level are averaged over about 0.1 eV.", "The formation energy is relative to ω-Zr (lower in r²SCAN than its usual form), ferromagnetic bcc Fe and fcc Rh.", "r²SCAN puts the magnetic metals Cr, Fe and Co too low in energy beside many of their compounds, so one that has been made can seem unstable, most of all where that element is among its competing phases. In our tests, the formation energies of CoSb, Co₂P, Zr₂Co, HfCo₂, FeGe, FeSi and Cr₃Si lay about 0.1 to 0.2 eV per atom above measured ones, but those of Pt's alloys with Cr or Fe (CrPt₃, FePt, FePt₃ and Fe₃Pt) lay about as far below.", "r²SCAN can give a metal moments that are too large, or that the real one lacks, and can choose the wrong order."], "values": {"formation_energy_eV_per_atom": -0.283, "energy_above_hull_meV_per_atom": 62, "cohesive_energy_eV_per_atom": 5.76, "band_gap_eV": 0.0, "states_at_fermi_level_per_eV_per_atom": 0.98, "unenhanced_sommerfeld_coefficient_mJ_per_K2_per_mol_of_atoms": 2.3, "density_g_per_cm3": 7.42, "volume_Å3_per_atom": 19.52, "magnetic_order": "ferromagnetic", "kind_of_order_is_decided_in_this_method": true, "net_moment_μB_per_formula_unit": 2.22, "dimensions_of_bonding": 3, "is_polar": false, "nearest_neighbours_Å": {"Fe–Rh": 2.67, "Zr–Fe": 2.82}, "neighbours": {"Zr": "2 Fe at 2.82 Å, 2 Rh at 2.82 Å and 11 Zr at 3.05 to 3.50 Å", "Fe": "2 Rh at 2.67 Å and 8 Zr at 2.82 Å", "Rh": "2 Fe at 2.67 Å and 8 Zr at 2.82 Å"}, "lowest_mixture_of_other_formulas": [{"formula": "Zr7Rh3", "space_group": "P6_3mc", "share_of_atoms": 0.556, "formation_energy_eV_per_atom": -0.532, "structure_is_from": "Alexandria"}, {"formula": "ZrFe2", "space_group": "Fd-3m", "share_of_atoms": 0.25, "formation_energy_eV_per_atom": -0.199, "structure_is_from": "the Materials Project"}, {"formula": "Zr", "share_of_atoms": 0.194}], "energy_above_that_mixture_meV_per_atom": 62}, "structure": {"cell": {"a": 6.618, "c": 5.348}, "sites": [["Zr", "8j", 0.1628, 0.6628, 0.25], ["Fe", "2a", 0, 0, 0], ["Rh", "2b", 0, 0, 0.5]], "relaxed_in": "r²SCAN", "before_relaxation": {"source": "a calculated one, made by putting other elements into a structure from the Materials Project or the Crystallography Open Database and relaxing it with the learned potential PET-OMat", "space_group": "I422", "cell": {"a": 6.415, "c": 5.668}, "sites": [["Zr", "8j", 0.1731, 0.6731, 0.25], ["Fe", "2a", 0, 0, 0], ["Rh", "2b", 0, 0, 0.5]]}}, "notes_on_the_results": {"notes": ["Another structure of this formula, one from Alexandria in space group P4/mcc, lies 9 meV per atom below the crystal. That structure has a formation energy of −0.292 eV per atom and 19.5 Å³ per atom, and is listed with 12 atoms in its primitive cell. On its own mesh of k-points, that structure's gap is zero in r²SCAN."]}, "run_times": {"relaxation_and_ground_state": ["r²SCAN single point, 13 runs: from 8 s (6 atoms, 256 k-points, light settings) to 45 s (6 atoms, 9×9×9 k-mesh, spin-polarised) on 4 vCPUs (AMD EPYC), summing to 5.1 min.", "r²SCAN single point, 7 runs (spin-polarised): from 14 s (12 atoms, 128 k-points, light settings) to 46 s (12 atoms, 384 k-points) on 16 vCPUs, summing to 3.0 min.", "r²SCAN relaxation, 6 runs (spin-polarised): from 8 s (6 atoms, 7×7×7 k-mesh, 2 steps) to 67 s (12 atoms, 144 k-points, 9 steps) on 16 vCPUs (AMD EPYC), summing to 3.2 min.", "r²SCAN single point with band energies (6 atoms, 9×9×9 k-mesh, bands at 163 k-points, spin-polarised): 19 s on 16 vCPUs (AMD EPYC).", "Together these used 2.1 vCPU-hours."]}}